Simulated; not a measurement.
{"formula": "LaPSe4", "space_group": "P2_1/m", "property": "dielectric response", "method": {"name": "r²SCAN perturbation theory for the field, and r²SCAN+rVV10 finite displacements for the vibrations, at 0 K", "program": "dft", "known_error": "In our tests against measurements, in r²SCAN, electronic permittivities of main-group and closed-shell compounds were typically 4% too high (65 crystals)."}, "notes": ["The indices and the reflectance, at normal incidence, hold well below the gap and above the vibrations, and the polarisability is by Clausius and Mossotti's relation. A single permittivity is a mean over directions, and the single index and the reflectance follow from the mean electronic permittivity. The principal indices are listed lowest first, and the birefringence is their spread.", "Tensors have x along a and y in the plane of a and b, and a Born tensor is that of the atom at its site's listed position, with a row for each direction of the field. An element's sites are numbered in the structure's order.", "The listed frequencies are harmonic, at Γ and transverse, with each degenerate set given once, and a negative one is imaginary. Stability away from Γ wasn't calculated.", "The remaining notes are on the crystal's structure and ground state.", "The gap in r²SCAN+rVV10 is typically 20 to 30% too narrow, by our tests."], "caution": "Some of these results are doubtful; see the notes after them.", "values": {"static_permittivity": null, "electronic_permittivity": 6.0, "ionic_permittivity": null, "refractive_index": 2.45, "principal_refractive_indices": [2.234, 2.524, 2.574], "birefringence": 0.34, "reflectance_below_the_gap": 0.176, "electronic_polarisability_Å3_per_formula_unit": 25.7, "static_permittivity_tensor": null, "electronic_permittivity_tensor": [[6.53, 0, 0.38], [0, 6.37, 0], [0.38, 0, 5.09]], "born_charges_e": [{"site": "La", "mean": 3.62, "tensor": [[4.7, 0, -0.05], [0, 3.72, 0], [-0.2, 0, 2.43]]}, {"site": "P", "mean": 2.23, "tensor": [[3.03, 0, 0.36], [0, 2.22, 0], [0.58, 0, 1.44]]}, {"site": "Se1", "mean": -1.26, "tensor": [[-2.27, 0, 0.14], [0, -0.41, 0], [-0.08, 0, -1.12]]}, {"site": "Se2", "mean": -1.65, "tensor": [[-2.13, 0, -0.17], [0, -1.67, 0], [-0.04, 0, -1.14]]}, {"site": "Se3", "mean": -1.47, "tensor": [[-1.66, 0.04, -0.14], [0.34, -1.93, 0.14], [-0.13, 0.09, -0.81]]}], "infrared_active_frequencies_cm-1": [-32, 52, 105, 113, 115, 120, 122, 136, 156, 176, 189, 233, 414, 425, 465], "permittivity_that_each_adds": null, "other_optical_frequencies_cm-1": [49, 57, 64, 64, 87, 89, 94, 122, 126, 136, 138, 159, 169, 174, 232, 417, 419, 473], "highest_polar_longitudinal_frequency_cm-1": 483}, "structure": {"cell": {"a": 6.877, "b": 6.819, "c": 7.355, "beta": 93.87}, "sites": [["La", "2e", 0.2149, 0.25, 0.435], ["P", "2e", 0.705, 0.25, 0.2842], ["Se", "2e", 0.4435, 0.25, 0.1047], ["Se", "2e", 0.6469, 0.25, 0.5808], ["Se", "4f", 0.1039, 0.0037, 0.7639]], "relaxed_in": "r²SCAN+rVV10", "starting_structure": "a calculated one from the Open Quantum Materials Database"}, "ground_state": {"method": "r²SCAN+rVV10", "program": "dft", "energy_above_hull_meV_per_atom": 37, "magnetic_order": "none"}, "notes_on_the_results": {"notes": ["Light that passes straight through the layers has indices of 2.524 and 2.550, which differ by 0.026.", "The static permittivity is too unsure to count as a result. A vibration at Γ is imaginary, at 32i cm⁻¹, so in r²SCAN+rVV10 the crystal would distort, unless zero-point motion or heat holds it. The ions' response holds only at a minimum. Moving the atoms along the vibration at 32i cm⁻¹ would lower the space group to P2_1. From the electrons and the real vibrations alone, the static permittivity would be 9.37 along b, and from 5.89 to 11.6 in the plane of a and c, with a mean of 8.96. That leaves out a polar vibration that came out imaginary or at zero, so a real crystal's value may be far higher for a field along that vibration's dipole.", "The lowest optical vibration's kinetic energy is 71% Se and 28% La, and the highest one's 83% P and 17% Se.", "By site, the lowest vibration's kinetic energy is 33% Se2, 28% Se3 and 28% La.", "The structure's symmetry forbids piezoelectricity.", "The remaining notes are on the crystal's structure and ground state.", "The crystal's relaxation began in space group P-1 with 12 atoms in the primitive cell, and ended within 0.03 Å of the higher symmetry of space group P2_1/m.", "The crystal lies 37 meV per atom above another structure of this formula, one built by analogy with a form of LaPS₄, in space group I4_1/acd."]}, "run_times": {"this_property": ["r²SCAN+rVV10 finite-difference Γ-point phonons with their ground state (12 atoms, 48 k-points): 11 s on one H100 GPU.", "r²SCAN DFPT permittivity and Born charges with their ground state (12 atoms, 48 k-points, further k-points of its own for the field's response): 7.1 min on 4 vCPUs (Intel Xeon 6975P-C).", "Together these used 28 vCPU-minutes and 11 s of an H100."]}}